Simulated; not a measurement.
{"formula": "AgAuBi6", "space_group": "R-3", "property": "plasma frequency and Fermi velocity", "method": {"name": "r²SCAN+rVV10", "program": "The DFT code and BoltzTraP2 26.3.1", "known_error": "In our tests on 28 metals, its plasma frequencies missed the measured ones by 13% in the median and were mostly too high, most of all in the magnets Fe and FeSn, at 1.7 and 2.6 times the measured."}, "notes": ["BoltzTraP2 interpolated the bands from 11501 irreducible k-points. The sums over the Fermi surface are at 300 K, without spin–orbit coupling. The plasma frequency is Drude's, unscreened. All electrons are taken to have one mean free path λ, which isn't calculated. Correlations that make electrons heavier are left out."], "values": {"plasma_frequency_eV": 5.36, "rms_fermi_velocity_1e5_m_per_s": 7.98, "resistivity_times_mean_free_path_1e-16_ohm_m2": 14.9, "lowest_plasma_frequency_eV": 5.34, "highest_plasma_frequency_eV": 5.38, "resistivity_times_mean_free_path_along_best_axis_1e-16_ohm_m2": 14.8, "resistivity_times_mean_free_path_along_worst_axis_1e-16_ohm_m2": 15.0}, "structure": {"cell": {"a": 7.176, "c": 15.365}, "sites": [["Ag", "3a", 0, 0, 0], ["Au", "3b", 0, 0, 0.5], ["Bi", "18f", 0.0042, 0.2808, 0.2506]], "relaxed_in": "r²SCAN+rVV10", "starting_structure": "a calculated one from the Alexandria database"}, "ground_state": {"method": "r²SCAN+rVV10", "program": "dft", "energy_above_hull_meV_per_atom": 126, "magnetic_order": "none"}, "notes_on_the_results": {"notes": ["The plasma frequency is 5.38 eV in the ab plane and 5.34 along c, with a root mean square of 5.36. On their own k-mesh, these sums have 0.49 states per eV and atom at the Fermi level.", "The resistivity times λ is 15.0 × 10⁻¹⁶ Ω m² in the ab plane and 14.8 along c, with a harmonic mean of 14.9."]}, "run_times": {"this_property": ["r²SCAN+rVV10 single point with band energies, 17 runs (8 atoms, 6×6×6 k-mesh): from 8 s (bands at 56 k-points) to 55 s (bands at 1,917 k-points) on 16 vCPUs, summing to 9.2 min.", "BoltzTraP2, band interpolation and Boltzmann transport, 4 runs (8 atoms, 4 bands): from 6 s (56 irreducible k-points) to 15 s (1,342 irreducible k-points) on 4 vCPUs (AMD EPYC), summing to 40 s.", "BoltzTraP2, band interpolation and Boltzmann transport, 2 runs (8 atoms, 4 bands): 36 s (3,386 irreducible k-points) and 6.7 min (11,501 irreducible k-points) on 32 vCPUs.", "Together these used 6.4 vCPU-hours."]}}